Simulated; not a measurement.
{"material": "amorphous Al₀.₈Si₀.₂O₀.₉₇N₀.₄₂ on 4H-SiC", "family": "amorphous insulators on GaN and silicon carbide", "design": {"channel": "4H-SiC", "host": "Al", "guest": "Si", "share": 0.2, "nitrogen": 0.3}, "what": "one periodic stack of amorphous Al₀.₈Si₀.₂O₀.₉₇N₀.₄₂ and 4H-SiC(0001), with two interfaces", "formula": "Al40C120H24N24O56Si130", "method": "Quenched from the melt with the learned potential PET-MAD, and partly relaxed in r²SCAN with the channel's inner planes held. The barriers use this stack's line-up, HSE06 edges for the channel, and dielectric-dependent PBE0 edges for the vibrating glass. The channel is two mirrored halves, whose backs are capped with hydrogen and face each other across a gap.", "check_against_measurements": {"summary": "Barriers for holes were compared with 18 photoemission values from three groups, mostly of simple oxides on GaN. A change of insulator within one group's values was 0.63 eV off, against 1.03 eV for predicting no change, but among the metal oxides alone it was hardly better than predicting no change. Barriers for electrons failed the same check (1.6 eV off, no better than no change), and oxynitrides, the interface's own dipole and the other properties are unchecked.", "properties": {"barrier for holes": {"bar": "missed, with an error in a change of 0.63 eV, where 0.5 was allowed and predicting no change gives 1.03", "least_change_taken_as_resolved": "0.65 eV"}}, "failed": {"barrier for electrons": "an error in a change of 1.63 eV, against a bar of 0.50 and 1.60 for predicting no change"}}, "known_limit": "Against 12 measured cases on GaN and SiC, ten of this method's conduction edges were within about 0.8 eV, as often high as low. MgO's was about 3 eV too low, and that of an oxide of Al and Ti 1.5 eV too high. So a change in the barrier for electrons between insulators was no better than predicting none.", "caveats": ["By our own rule, a cell is partly crystallised if its cations' strongest Bragg peak is over half a perfect crystal's. Glassy ones have 0.15 to 0.4 of it, and some lie between.", "The hybrid's gaps of these glasses can miss those of real films by about 2 eV either way. Silica's is 9.9 eV against a measured 8.9 (Afanas'ev and Stesmans, 2000), and MgO's barriers on GaN are 2.3 eV for holes and 0.1 for electrons, against a measured 1.2 and 2.8 (Supardan and colleagues, 2019)."], "against_photoemission": "This very pair wasn't compared. In the check's Al₂O₃ on 4H-SiC, the insulator's conduction edge over the channel's valence edge is 0.82 eV below one group's measured value, and the barrier for holes is 0.71 eV above one group's measured value. Nitrogen moves the valence edge, and this design may miss by another amount.", "quench_ps": 13.8, "partly_crystallised": false, "strongest_bragg_peak_of_the_cations": 0.225, "barriers_ev": {"electrons": 1.856, "holes": 0.912}, "r2scan_gap_at_one_k_point_ev": 2.702, "largest_force_left_ev_angstrom": 0.049, "structure_from_learned_potential": {"lattice_angstrom": [[9.228, 5.328, 0.0], [-9.228, 5.328, 0.0], [0.0, 0.0, 44.729]], "sites_fractional": [["Si", 0.0056, 0.5036, 0.6132], ["Si", 0.1684, 0.8362, 0.6117], ["Si", 0.0009, 0.0014, 0.6129], ["Si", 0.1678, 0.3393, 0.613], ["Si", 0.3376, 0.6685, 0.6125], ["Si", 0.335, 0.1674, 0.6126], ["Si", 0.4963, 0.4923, 0.6146], ["Si", 0.6653, 0.8326, 0.6114], ["Si", 0.5027, 0.005, 0.6108], ["Si", 0.6699, 0.3309, 0.6143], ["Si", 0.8321, 0.6667, 0.6132], ["Si", 0.8358, 0.1676, 0.6128], ["C", 0.1711, 0.6707, 0.5985], ["C", 0.3335, 0.0008, 0.598], ["C", 0.1678, 0.1693, 0.5994], ["C", 0.3364, 0.501, 0.5986], ["C", 0.5013, 0.8359, 0.5987], ["C", 0.5028, 0.3317, 0.5993], ["C", 0.6637, 0.6632, 0.5997], ["C", 0.8334, 0.9985, 0.5986], ["C", 0.6704, 0.1684, 0.5981], ["C", 0.8349, 0.5007, 0.6002], ["C", 0.9998, 0.8337, 0.5987], ["C", 0.0003, 0.3355, 0.5982], ["Si", 0.1674, 0.6672, 0.5563], ["Si", 0.333, 1.0, 0.5559], ["Si", 0.1667, 0.1673, 0.5568], ["Si", 0.3338, 0.4998, 0.5566], ["Si", 0.5, 0.8335, 0.5561], ["Si", 0.5005, 0.3332, 0.5568], ["Si", 0.6658, 0.6654, 0.5567], ["Si", 0.8335, 0.9998, 0.5563], ["Si", 0.6678, 0.1677, 0.5562], ["Si", 0.8334, 0.4997, 0.5571], ["Si", 0.9997, 0.8333, 0.5564], ["Si", 0.9999, 0.3339, 0.5564], ["C", 0.1667, 0.5, 0.5424], ["C", 0.3333, 0.8333, 0.5424], ["C", 0.1667, 1.0, 0.5424], ["C", 0.3333, 0.3333, 0.5424], ["C", 0.5, 0.6667, 0.5424], ["C", 0.5, 0.1667, 0.5424], ["C", 0.6667, 0.5, 0.5424], ["C", 0.8333, 0.8333, 0.5424], ["C", 0.6667, 1.0, 0.5424], ["C", 0.8333, 0.3333, 0.5424], ["C", 0.0, 0.6667, 0.5424], ["C", 0.0, 0.1667, 0.5424], ["Si", 0.1667, 0.5, 0.5001], ["Si", 0.3333, 0.8333, 0.5001], ["Si", 0.1667, 1.0, 0.5001], ["Si", 0.3333, 0.3333, 0.5001], ["Si", 0.5, 0.6667, 0.5001], ["Si", 0.5, 0.1667, 0.5001], ["Si", 0.6667, 0.5, 0.5001], ["Si", 0.8333, 0.8333, 0.5001], ["Si", 0.6667, 1.0, 0.5001], ["Si", 0.8333, 0.3333, 0.5001], ["Si", 0.0, 0.6667, 0.5001], ["Si", 0.0, 0.1667, 0.5001], ["C", 0.1667, 0.6667, 0.486], ["C", 0.3333, 0.0, 0.486], ["C", 0.1667, 0.1667, 0.486], ["C", 0.3333, 0.5, 0.486], ["C", 0.5, 0.8333, 0.486], ["C", 0.5, 0.3333, 0.486], ["C", 0.6667, 0.6667, 0.486], ["C", 0.8333, 0.0, 0.486], ["C", 0.6667, 0.1667, 0.486], ["C", 0.8333, 0.5, 0.486], ["C", 0.0, 0.8333, 0.486], ["C", 0.0, 0.3333, 0.486], ["Si", 0.1667, 0.6667, 0.4438], ["Si", 0.3333, 0.0, 0.4438], ["Si", 0.1667, 0.1667, 0.4438], ["Si", 0.3333, 0.5, 0.4438], ["Si", 0.5, 0.8333, 0.4438], ["Si", 0.5, 0.3333, 0.4438], ["Si", 0.6667, 0.6667, 0.4438], ["Si", 0.8333, 0.0, 0.4438], ["Si", 0.6667, 0.1667, 0.4438], ["Si", 0.8333, 0.5, 0.4438], ["Si", 0.0, 0.8333, 0.4438], ["Si", 0.0, 0.3333, 0.4438], ["C", 1.0, 0.5, 0.4298], ["C", 0.1667, 0.8333, 0.4298], ["C", 0.0, 0.0, 0.4298], ["C", 0.1667, 0.3333, 0.4298], ["C", 0.3333, 0.6667, 0.4298], ["C", 0.3333, 0.1667, 0.4298], ["C", 0.5, 0.5, 0.4298], ["C", 0.6667, 0.8333, 0.4298], ["C", 0.5, 1.0, 0.4298], ["C", 0.6667, 0.3333, 0.4298], ["C", 0.8333, 0.6667, 0.4298], ["C", 0.8333, 0.1667, 0.4298], ["Si", 1.0, 0.5, 0.3875], ["Si", 0.1667, 0.8333, 0.3875], ["Si", 0.0, 0.0, 0.3875], ["Si", 0.1667, 0.3333, 0.3875], ["Si", 0.3333, 0.6667, 0.3875], ["Si", 0.3333, 0.1667, 0.3875], ["Si", 0.5, 0.5, 0.3875], ["Si", 0.6667, 0.8333, 0.3875], ["Si", 0.5, 1.0, 0.3875], ["Si", 0.6667, 0.3333, 0.3875], ["Si", 0.8333, 0.6667, 0.3875], ["Si", 0.8333, 0.1667, 0.3875], ["C", 0.1667, 0.6667, 0.3734], ["C", 0.3333, 0.0, 0.3734], ["C", 0.1667, 0.1667, 0.3734], ["C", 0.3333, 0.5, 0.3734], ["C", 0.5, 0.8333, 0.3734], ["C", 0.5, 0.3333, 0.3734], ["C", 0.6667, 0.6667, 0.3734], ["C", 0.8333, 0.0, 0.3734], ["C", 0.6667, 0.1667, 0.3734], ["C", 0.8333, 0.5, 0.3734], ["C", 0.0, 0.8333, 0.3734], ["C", 0.0, 0.3333, 0.3734], ["H", 0.1667, 0.6667, 0.3495], ["H", 0.3333, 0.0, 0.3495], ["H", 0.1667, 0.1667, 0.3495], ["H", 0.3333, 0.5, 0.3495], ["H", 0.5, 0.8333, 0.3495], ["H", 0.5, 0.3333, 0.3495], ["H", 0.6667, 0.6667, 0.3495], ["H", 0.8333, 0.0, 0.3495], ["H", 0.6667, 0.1667, 0.3495], ["H", 0.8333, 0.5, 0.3495], ["H", 0.0, 0.8333, 0.3495], ["H", 0.0, 0.3333, 0.3495], ["Si", 0.0011, 0.5008, 0.0008], ["Si", 0.1665, 0.8386, 0.0021], ["Si", 0.9987, 0.008, 0.9998], ["Si", 0.1691, 0.3384, 0.0003], ["Si", 0.3393, 0.6727, 0.9998], ["Si", 0.335, 0.1695, 0.0032], ["Si", 0.4995, 0.4994, 0.9999], ["Si", 0.6689, 0.8325, 0.9969], ["Si", 0.5076, 0.9996, 0.9976], ["Si", 0.6623, 0.3323, 0.9992], ["Si", 0.8355, 0.6665, 0.0005], ["Si", 0.8315, 0.1741, 0.0004], ["C", 0.1681, 0.6699, 0.0133], ["C", 0.337, 0.0015, 0.0136], ["C", 0.1685, 0.1716, 0.0148], ["C", 0.335, 0.5035, 0.014], ["C", 0.5039, 0.8344, 0.0136], ["C", 0.501, 0.336, 0.015], ["C", 0.6684, 0.6663, 0.013], ["C", 0.8305, 0.0039, 0.0129], ["C", 0.6655, 0.1696, 0.0143], ["C", 0.8334, 0.4991, 0.0135], ["C", 0.9984, 0.8367, 0.0145], ["C", 0.0022, 0.3359, 0.0141], ["Si", 0.1672, 0.6673, 0.0563], ["Si", 0.3346, 0.0001, 0.0564], ["Si", 0.1668, 0.1678, 0.0568], ["Si", 0.334, 0.5007, 0.0563], ["Si", 0.5014, 0.8338, 0.0558], ["Si", 0.5006, 0.3341, 0.0569], ["Si", 0.6669, 0.6669, 0.0558], ["Si", 0.832, 0.0003, 0.0556], ["Si", 0.6661, 0.1667, 0.0562], ["Si", 0.8329, 0.4994, 0.0563], ["Si", 0.9992, 0.8339, 0.0566], ["Si", 0.0003, 0.3335, 0.0566], ["C", 0.1667, 0.5, 0.0702], ["C", 0.3333, 0.8333, 0.0702], ["C", 0.1667, 1.0, 0.0702], ["C", 0.3333, 0.3333, 0.0702], ["C", 0.5, 0.6667, 0.0702], ["C", 0.5, 0.1667, 0.0702], ["C", 0.6667, 0.5, 0.0702], ["C", 0.8333, 0.8333, 0.0702], ["C", 0.6667, 1.0, 0.0702], ["C", 0.8333, 0.3333, 0.0702], ["C", 0.0, 0.6667, 0.0702], ["C", 0.0, 0.1667, 0.0702], ["Si", 0.1667, 0.5, 0.1126], ["Si", 0.3333, 0.8333, 0.1126], ["Si", 0.1667, 1.0, 0.1126], ["Si", 0.3333, 0.3333, 0.1126], ["Si", 0.5, 0.6667, 0.1126], ["Si", 0.5, 0.1667, 0.1126], ["Si", 0.6667, 0.5, 0.1126], ["Si", 0.8333, 0.8333, 0.1126], ["Si", 0.6667, 1.0, 0.1126], ["Si", 0.8333, 0.3333, 0.1126], ["Si", 0.0, 0.6667, 0.1126], ["Si", 0.0, 0.1667, 0.1126], ["C", 0.1667, 0.6667, 0.1267], ["C", 0.3333, 0.0, 0.1267], ["C", 0.1667, 0.1667, 0.1267], ["C", 0.3333, 0.5, 0.1267], ["C", 0.5, 0.8333, 0.1267], ["C", 0.5, 0.3333, 0.1267], ["C", 0.6667, 0.6667, 0.1267], ["C", 0.8333, 0.0, 0.1267], ["C", 0.6667, 0.1667, 0.1267], ["C", 0.8333, 0.5, 0.1267], ["C", 0.0, 0.8333, 0.1267], ["C", 0.0, 0.3333, 0.1267], ["Si", 0.1667, 0.6667, 0.1689], ["Si", 0.3333, 0.0, 0.1689], ["Si", 0.1667, 0.1667, 0.1689], ["Si", 0.3333, 0.5, 0.1689], ["Si", 0.5, 0.8333, 0.1689], ["Si", 0.5, 0.3333, 0.1689], ["Si", 0.6667, 0.6667, 0.1689], ["Si", 0.8333, 0.0, 0.1689], ["Si", 0.6667, 0.1667, 0.1689], ["Si", 0.8333, 0.5, 0.1689], ["Si", 0.0, 0.8333, 0.1689], ["Si", 0.0, 0.3333, 0.1689], ["C", 1.0, 0.5, 0.1828], ["C", 0.1667, 0.8333, 0.1828], ["C", 0.0, 0.0, 0.1828], ["C", 0.1667, 0.3333, 0.1828], ["C", 0.3333, 0.6667, 0.1828], ["C", 0.3333, 0.1667, 0.1828], ["C", 0.5, 0.5, 0.1828], ["C", 0.6667, 0.8333, 0.1828], ["C", 0.5, 1.0, 0.1828], ["C", 0.6667, 0.3333, 0.1828], ["C", 0.8333, 0.6667, 0.1828], ["C", 0.8333, 0.1667, 0.1828], ["Si", 1.0, 0.5, 0.2252], ["Si", 0.1667, 0.8333, 0.2252], ["Si", 0.0, 0.0, 0.2252], ["Si", 0.1667, 0.3333, 0.2252], ["Si", 0.3333, 0.6667, 0.2252], ["Si", 0.3333, 0.1667, 0.2252], ["Si", 0.5, 0.5, 0.2252], ["Si", 0.6667, 0.8333, 0.2252], ["Si", 0.5, 1.0, 0.2252], ["Si", 0.6667, 0.3333, 0.2252], ["Si", 0.8333, 0.6667, 0.2252], ["Si", 0.8333, 0.1667, 0.2252], ["C", 0.1667, 0.6667, 0.2393], ["C", 0.3333, 0.0, 0.2393], ["C", 0.1667, 0.1667, 0.2393], ["C", 0.3333, 0.5, 0.2393], ["C", 0.5, 0.8333, 0.2393], ["C", 0.5, 0.3333, 0.2393], ["C", 0.6667, 0.6667, 0.2393], ["C", 0.8333, 0.0, 0.2393], ["C", 0.6667, 0.1667, 0.2393], ["C", 0.8333, 0.5, 0.2393], ["C", 0.0, 0.8333, 0.2393], ["C", 0.0, 0.3333, 0.2393], ["H", 0.1667, 0.6667, 0.2632], ["H", 0.3333, 0.0, 0.2632], ["H", 0.1667, 0.1667, 0.2632], ["H", 0.3333, 0.5, 0.2632], ["H", 0.5, 0.8333, 0.2632], ["H", 0.5, 0.3333, 0.2632], ["H", 0.6667, 0.6667, 0.2632], ["H", 0.8333, 0.0, 0.2632], ["H", 0.6667, 0.1667, 0.2632], ["H", 0.8333, 0.5, 0.2632], ["H", 0.0, 0.8333, 0.2632], ["H", 0.0, 0.3333, 0.2632], ["N", 0.8931, 0.8453, 0.914], ["O", 0.9412, 0.2904, 0.8596], ["O", 0.2008, 0.2511, 0.8818], ["Al", 0.8697, 0.4036, 0.764], ["Al", 0.3049, 0.1759, 0.8902], ["Al", 0.5001, 0.0146, 0.8828], ["Al", 0.0771, 0.3055, 0.8865], ["O", 0.1508, 0.843, 0.9645], ["N", 0.2852, 0.8381, 0.7388], ["Si", 0.4723, 0.4656, 0.6883], ["Al", 0.6357, 0.7533, 0.727], ["Al", 0.9647, 0.9531, 0.8309], ["N", 0.5296, 0.6403, 0.6954], ["Al", 0.3018, 0.0171, 0.8343], ["N", 0.1577, 0.3532, 0.6509], ["O", 0.5065, 0.0214, 0.6471], ["O", 0.8185, 0.0602, 0.7504], ["Al", 0.1821, 0.3559, 0.7241], ["Al", 0.5247, 0.7383, 0.7817], ["N", 0.0232, 0.1921, 0.7058], ["N", 0.8317, 0.271, 0.7965], ["O", 0.4296, 0.5723, 0.8052], ["N", 0.6343, 0.3178, 0.9606], ["N", 0.9378, 0.1803, 0.9135], ["N", 0.0008, 0.0038, 0.6525], ["Al", 0.7494, 0.8206, 0.8863], ["O", 0.0211, 0.8234, 0.7434], ["O", 0.2926, 0.5232, 0.7499], ["O", 0.613, 0.4748, 0.8114], ["O", 0.5427, 0.8275, 0.7459], ["O", 0.4406, 0.4428, 0.8562], ["O", 0.1636, 0.0585, 0.8302], ["Al", 0.2253, 0.6351, 0.7368], ["N", 0.6684, 0.3188, 0.6534], ["Al", 0.0193, 0.6682, 0.9476], ["Al", 0.3299, 0.8907, 0.7804], ["N", 0.0149, 0.0301, 0.9628], ["O", 0.143, 0.4712, 0.8106], ["Si", 0.4862, 0.324, 0.9482], ["Si", 0.1896, 0.9369, 0.7371], ["N", 0.2136, 0.8312, 0.8171], ["N", 0.8068, 0.8798, 0.7068], ["Al", 0.0065, 0.3363, 0.9405], ["Al", 0.9642, 0.3966, 0.8269], ["O", 0.6562, 0.8214, 0.6494], ["Al", 0.7535, 0.4927, 0.6756], ["N", 0.6755, 0.8197, 0.9587], ["O", 0.3622, 0.7464, 0.7912], ["O", 0.17, 0.3657, 0.9626], ["Al", 0.8251, 0.8386, 0.6685], ["Al", 0.1672, 0.0174, 0.9497], ["Al", 0.5381, 0.8598, 0.9359], ["O", 0.0321, 0.8153, 0.8604], ["N", 0.8367, 0.672, 0.6527], ["O", 0.0059, 0.507, 0.9629], ["O", 0.8445, 0.16, 0.6488], ["Si", 0.5586, 0.1545, 0.67], ["N", 0.4817, 0.4747, 0.961], ["N", 0.0347, 0.5324, 0.6513], ["O", 0.3344, 0.1706, 0.9651], ["Al", 0.2525, 0.4333, 0.7853], ["Al", 0.6121, 0.2951, 0.7256], ["O", 0.3514, 0.6713, 0.9627], ["O", 0.6069, 0.4366, 0.7009], ["Al", 0.0494, 0.8418, 0.8978], ["N", 0.5251, 0.1239, 0.7059], ["O", 0.9792, 0.0743, 0.8011], ["O", 0.4461, 0.2919, 0.914], ["Al", 0.9513, 0.6435, 0.7385], ["O", 0.0472, 0.5539, 0.7515], ["Al", 0.7952, 0.1204, 0.882], ["O", 0.6282, 0.6585, 0.7603], ["Al", 0.8826, 0.0013, 0.9323], ["Al", 0.4877, 0.5823, 0.8808], ["Al", 0.4898, 0.9479, 0.7276], ["O", 0.927, 0.7924, 0.811], ["O", 0.8238, 0.5455, 0.7661], ["O", 0.4674, 0.149, 0.8151], ["O", 0.5813, 0.7493, 0.8605], ["O", 0.9794, 0.5708, 0.8289], ["O", 0.1567, 0.8466, 0.6502], ["Al", 0.6576, 0.5236, 0.7747], ["Al", 0.2426, 0.6644, 0.8227], ["O", 0.0895, 0.7053, 0.9118], ["Si", 0.1775, 0.5127, 0.6648], ["O", 0.9161, 0.6033, 0.6996], ["O", 0.409, 0.8501, 0.9057], ["O", 0.6949, 0.9337, 0.9083], ["O", 0.2589, 0.6459, 0.8604], ["Al", 0.2474, 0.6594, 0.8983], ["N", 0.8348, 0.9633, 0.8565], ["N", 0.3422, 0.66, 0.6511], ["O", 0.6549, 0.8773, 0.805], ["O", 0.4882, 0.467, 0.651], ["O", 0.5516, 0.3412, 0.7579], ["O", 0.3742, 0.0708, 0.8706], ["O", 0.3314, 0.1511, 0.6492], ["O", 0.1921, 0.0124, 0.9119], ["Al", 0.005, 0.1836, 0.6659], ["O", 0.1824, 0.5204, 0.7016], ["O", 0.1955, 0.0004, 0.7042], ["O", 0.328, 0.3524, 0.7051], ["N", 0.2539, 0.0531, 0.7674], ["O", 0.1148, 0.4622, 0.911], ["O", 0.7858, 0.3314, 0.7306], ["O", 0.5039, 0.8738, 0.6924], ["Al", 0.7375, 0.7065, 0.9378], ["Si", 0.029, 0.7421, 0.8276], ["Al", 0.1621, 0.1287, 0.793], ["Al", 0.0149, 0.6815, 0.6662], ["Al", 0.3408, 0.5144, 0.9456], ["Si", 0.8909, 0.0458, 0.7208], ["O", 0.3811, 0.5921, 0.9098], ["Al", 0.6209, 0.1173, 0.8079], ["Si", 0.6656, 0.9013, 0.8403], ["O", 0.8487, 0.6573, 0.9621], ["O", 0.5176, 0.0376, 0.7726], ["Si", 0.4552, 0.4455, 0.8207], ["O", 0.6451, 0.6341, 0.9031], ["O", 0.8374, 0.2158, 0.9636], ["N", 0.5328, 0.9992, 0.9604], ["O", 0.102, 0.2799, 0.7635], ["Al", 0.177, 0.0176, 0.6675], ["Al", 0.4219, 0.2119, 0.7814], ["N", 0.3261, 0.3087, 0.7982], ["Al", 0.9208, 0.1699, 0.7794], ["Al", 0.6611, 0.1723, 0.9437], ["O", 0.6541, 0.1523, 0.9039], ["N", 0.6193, 0.0323, 0.8486], ["Si", 0.4972, 0.7479, 0.673]]}, "structure_after_r2scan": {"lattice_angstrom": [[9.228, 5.328, 0.0], [-9.228, 5.328, 0.0], [0.0, 0.0, 44.729]], "sites_fractional": [["Si", 0.0045, 0.5017, 0.6132], ["Si", 0.167, 0.8339, 0.6116], ["Si", 0.9997, 0.9996, 0.6129], ["Si", 0.1668, 0.3379, 0.6131], ["Si", 0.3361, 0.6668, 0.6127], ["Si", 0.3368, 0.1655, 0.6126], ["Si", 0.4951, 0.4913, 0.6142], ["Si", 0.6639, 0.8309, 0.6114], ["Si", 0.5017, 0.0027, 0.6109], ["Si", 0.6676, 0.3288, 0.6144], ["Si", 0.831, 0.6646, 0.6134], ["Si", 0.8339, 0.1656, 0.6128], ["C", 0.17, 0.6691, 0.5984], ["C", 0.3323, 0.9988, 0.5979], ["C", 0.1688, 0.1679, 0.6], ["C", 0.3352, 0.4998, 0.5985], ["C", 0.5004, 0.8343, 0.5987], ["C", 0.5014, 0.3306, 0.5991], ["C", 0.663, 0.662, 0.5996], ["C", 0.8323, 0.9969, 0.5986], ["C", 0.669, 0.1667, 0.5981], ["C", 0.8337, 0.4988, 0.6002], ["C", 0.9987, 0.8321, 0.5987], ["C", 0.9992, 0.3337, 0.598], ["Si", 0.1674, 0.6671, 0.5564], ["Si", 0.3327, 0.9996, 0.556], ["Si", 0.1672, 0.1671, 0.5569], ["Si", 0.3336, 0.4996, 0.5566], ["Si", 0.4999, 0.8333, 0.5562], ["Si", 0.5001, 0.3327, 0.5567], ["Si", 0.6657, 0.6651, 0.5568], ["Si", 0.8332, 0.9993, 0.5564], ["Si", 0.6677, 0.1674, 0.5563], ["Si", 0.8331, 0.4992, 0.5572], ["Si", 0.9994, 0.8329, 0.5565], ["Si", 0.9995, 0.3337, 0.5565], ["C", 0.1667, 0.5, 0.5424], ["C", 0.3333, 0.8333, 0.5424], ["C", 0.1667, 1.0, 0.5424], ["C", 0.3333, 0.3333, 0.5424], ["C", 0.5, 0.6667, 0.5424], ["C", 0.5, 0.1667, 0.5424], ["C", 0.6667, 0.5, 0.5424], ["C", 0.8333, 0.8333, 0.5424], ["C", 0.6667, 1.0, 0.5424], ["C", 0.8333, 0.3333, 0.5424], ["C", 0.0, 0.6667, 0.5424], ["C", 0.0, 0.1667, 0.5424], ["Si", 0.1667, 0.5, 0.5001], ["Si", 0.3333, 0.8333, 0.5001], ["Si", 0.1667, 1.0, 0.5001], ["Si", 0.3333, 0.3333, 0.5001], ["Si", 0.5, 0.6667, 0.5001], ["Si", 0.5, 0.1667, 0.5001], ["Si", 0.6667, 0.5, 0.5001], ["Si", 0.8333, 0.8333, 0.5001], ["Si", 0.6667, 1.0, 0.5001], ["Si", 0.8333, 0.3333, 0.5001], ["Si", 0.0, 0.6667, 0.5001], ["Si", 0.0, 0.1667, 0.5001], ["C", 0.1667, 0.6667, 0.486], ["C", 0.3333, 0.0, 0.486], ["C", 0.1667, 0.1667, 0.486], ["C", 0.3333, 0.5, 0.486], ["C", 0.5, 0.8333, 0.486], ["C", 0.5, 0.3333, 0.486], ["C", 0.6667, 0.6667, 0.486], ["C", 0.8333, 0.0, 0.486], ["C", 0.6667, 0.1667, 0.486], ["C", 0.8333, 0.5, 0.486], ["C", 0.0, 0.8333, 0.486], ["C", 0.0, 0.3333, 0.486], ["Si", 0.1667, 0.6667, 0.4438], ["Si", 0.3333, 0.0, 0.4438], ["Si", 0.1667, 0.1667, 0.4438], ["Si", 0.3333, 0.5, 0.4438], ["Si", 0.5, 0.8333, 0.4438], ["Si", 0.5, 0.3333, 0.4438], ["Si", 0.6667, 0.6667, 0.4438], ["Si", 0.8333, 0.0, 0.4438], ["Si", 0.6667, 0.1667, 0.4438], ["Si", 0.8333, 0.5, 0.4438], ["Si", 0.0, 0.8333, 0.4438], ["Si", 0.0, 0.3333, 0.4438], ["C", 1.0, 0.5, 0.4298], ["C", 0.1667, 0.8333, 0.4298], ["C", 0.0, 0.0, 0.4298], ["C", 0.1667, 0.3333, 0.4298], ["C", 0.3333, 0.6667, 0.4298], ["C", 0.3333, 0.1667, 0.4298], ["C", 0.5, 0.5, 0.4298], ["C", 0.6667, 0.8333, 0.4298], ["C", 0.5, 1.0, 0.4298], ["C", 0.6667, 0.3333, 0.4298], ["C", 0.8333, 0.6667, 0.4298], ["C", 0.8333, 0.1667, 0.4298], ["Si", 1.0, 0.5, 0.3875], ["Si", 0.1667, 0.8333, 0.3875], ["Si", 0.0, 0.0, 0.3875], ["Si", 0.1667, 0.3333, 0.3875], ["Si", 0.3333, 0.6667, 0.3875], ["Si", 0.3333, 0.1667, 0.3875], ["Si", 0.5, 0.5, 0.3875], ["Si", 0.6667, 0.8333, 0.3875], ["Si", 0.5, 1.0, 0.3875], ["Si", 0.6667, 0.3333, 0.3875], ["Si", 0.8333, 0.6667, 0.3875], ["Si", 0.8333, 0.1667, 0.3875], ["C", 0.1667, 0.6667, 0.3734], ["C", 0.3333, 0.0, 0.3734], ["C", 0.1667, 0.1667, 0.3734], ["C", 0.3333, 0.5, 0.3734], ["C", 0.5, 0.8333, 0.3734], ["C", 0.5, 0.3333, 0.3734], ["C", 0.6667, 0.6667, 0.3734], ["C", 0.8333, 0.0, 0.3734], ["C", 0.6667, 0.1667, 0.3734], ["C", 0.8333, 0.5, 0.3734], ["C", 0.0, 0.8333, 0.3734], ["C", 0.0, 0.3333, 0.3734], ["H", 0.1667, 0.6667, 0.3495], ["H", 0.3333, 0.0, 0.3495], ["H", 0.1667, 0.1667, 0.3495], ["H", 0.3333, 0.5, 0.3495], ["H", 0.5, 0.8333, 0.3495], ["H", 0.5, 0.3333, 0.3495], ["H", 0.6667, 0.6667, 0.3495], ["H", 0.8333, 0.0, 0.3495], ["H", 0.6667, 0.1667, 0.3495], ["H", 0.8333, 0.5, 0.3495], ["H", 0.0, 0.8333, 0.3495], ["H", 0.0, 0.3333, 0.3495], ["Si", 0.9996, 0.4993, 0.0007], ["Si", 0.1648, 0.8367, 0.0019], ["Si", 0.9967, 0.006, 0.9994], ["Si", 0.1664, 0.3361, 0.0003], ["Si", 0.3376, 0.6704, 0.9998], ["Si", 0.3328, 0.1669, 0.003], ["Si", 0.4969, 0.4963, 0.9997], ["Si", 0.6676, 0.8307, 0.9967], ["Si", 0.5062, 0.9972, 0.9975], ["Si", 0.6603, 0.3301, 0.9991], ["Si", 0.8339, 0.6646, 0.0005], ["Si", 0.83, 0.1727, 0.0003], ["C", 0.1672, 0.6686, 0.0133], ["C", 0.3356, 0.9997, 0.0135], ["C", 0.1668, 0.1697, 0.0145], ["C", 0.333, 0.5014, 0.014], ["C", 0.5024, 0.8322, 0.0137], ["C", 0.4988, 0.3335, 0.015], ["C", 0.6666, 0.6642, 0.0128], ["C", 0.8291, 0.0025, 0.0128], ["C", 0.664, 0.1677, 0.0143], ["C", 0.8318, 0.4973, 0.0135], ["C", 0.9969, 0.8349, 0.0144], ["C", 0.0006, 0.3345, 0.0142], ["Si", 0.167, 0.6671, 0.0562], ["Si", 0.3344, 0.9997, 0.0562], ["Si", 0.1665, 0.1675, 0.0565], ["Si", 0.3336, 0.5003, 0.0562], ["Si", 0.5011, 0.8334, 0.0557], ["Si", 0.5002, 0.3336, 0.0568], ["Si", 0.6666, 0.6664, 0.0557], ["Si", 0.8317, 0.0001, 0.0555], ["Si", 0.6658, 0.1664, 0.0561], ["Si", 0.8325, 0.4989, 0.0561], ["Si", 0.9988, 0.8336, 0.0564], ["Si", 0.0, 0.3333, 0.0565], ["C", 0.1667, 0.5, 0.0702], ["C", 0.3333, 0.8333, 0.0702], ["C", 0.1667, 1.0, 0.0702], ["C", 0.3333, 0.3333, 0.0702], ["C", 0.5, 0.6667, 0.0702], ["C", 0.5, 0.1667, 0.0702], ["C", 0.6667, 0.5, 0.0702], ["C", 0.8333, 0.8333, 0.0702], ["C", 0.6667, 1.0, 0.0702], ["C", 0.8333, 0.3333, 0.0702], ["C", 0.0, 0.6667, 0.0702], ["C", 0.0, 0.1667, 0.0702], ["Si", 0.1667, 0.5, 0.1126], ["Si", 0.3333, 0.8333, 0.1126], ["Si", 0.1667, 1.0, 0.1126], ["Si", 0.3333, 0.3333, 0.1126], ["Si", 0.5, 0.6667, 0.1126], ["Si", 0.5, 0.1667, 0.1126], ["Si", 0.6667, 0.5, 0.1126], ["Si", 0.8333, 0.8333, 0.1126], ["Si", 0.6667, 1.0, 0.1126], ["Si", 0.8333, 0.3333, 0.1126], ["Si", 0.0, 0.6667, 0.1126], ["Si", 0.0, 0.1667, 0.1126], ["C", 0.1667, 0.6667, 0.1267], ["C", 0.3333, 0.0, 0.1267], ["C", 0.1667, 0.1667, 0.1267], ["C", 0.3333, 0.5, 0.1267], ["C", 0.5, 0.8333, 0.1267], ["C", 0.5, 0.3333, 0.1267], ["C", 0.6667, 0.6667, 0.1267], ["C", 0.8333, 0.0, 0.1267], ["C", 0.6667, 0.1667, 0.1267], ["C", 0.8333, 0.5, 0.1267], ["C", 0.0, 0.8333, 0.1267], ["C", 0.0, 0.3333, 0.1267], ["Si", 0.1667, 0.6667, 0.1689], ["Si", 0.3333, 0.0, 0.1689], ["Si", 0.1667, 0.1667, 0.1689], ["Si", 0.3333, 0.5, 0.1689], ["Si", 0.5, 0.8333, 0.1689], ["Si", 0.5, 0.3333, 0.1689], ["Si", 0.6667, 0.6667, 0.1689], ["Si", 0.8333, 0.0, 0.1689], ["Si", 0.6667, 0.1667, 0.1689], ["Si", 0.8333, 0.5, 0.1689], ["Si", 0.0, 0.8333, 0.1689], ["Si", 0.0, 0.3333, 0.1689], ["C", 1.0, 0.5, 0.1828], ["C", 0.1667, 0.8333, 0.1828], ["C", 0.0, 0.0, 0.1828], ["C", 0.1667, 0.3333, 0.1828], ["C", 0.3333, 0.6667, 0.1828], ["C", 0.3333, 0.1667, 0.1828], ["C", 0.5, 0.5, 0.1828], ["C", 0.6667, 0.8333, 0.1828], ["C", 0.5, 1.0, 0.1828], ["C", 0.6667, 0.3333, 0.1828], ["C", 0.8333, 0.6667, 0.1828], ["C", 0.8333, 0.1667, 0.1828], ["Si", 1.0, 0.5, 0.2252], ["Si", 0.1667, 0.8333, 0.2252], ["Si", 0.0, 0.0, 0.2252], ["Si", 0.1667, 0.3333, 0.2252], ["Si", 0.3333, 0.6667, 0.2252], ["Si", 0.3333, 0.1667, 0.2252], ["Si", 0.5, 0.5, 0.2252], ["Si", 0.6667, 0.8333, 0.2252], ["Si", 0.5, 1.0, 0.2252], ["Si", 0.6667, 0.3333, 0.2252], ["Si", 0.8333, 0.6667, 0.2252], ["Si", 0.8333, 0.1667, 0.2252], ["C", 0.1667, 0.6667, 0.2393], ["C", 0.3333, 0.0, 0.2393], ["C", 0.1667, 0.1667, 0.2393], ["C", 0.3333, 0.5, 0.2393], ["C", 0.5, 0.8333, 0.2393], ["C", 0.5, 0.3333, 0.2393], ["C", 0.6667, 0.6667, 0.2393], ["C", 0.8333, 0.0, 0.2393], ["C", 0.6667, 0.1667, 0.2393], ["C", 0.8333, 0.5, 0.2393], ["C", 0.0, 0.8333, 0.2393], ["C", 0.0, 0.3333, 0.2393], ["H", 0.1667, 0.6667, 0.2632], ["H", 0.3333, 0.0, 0.2632], ["H", 0.1667, 0.1667, 0.2632], ["H", 0.3333, 0.5, 0.2632], ["H", 0.5, 0.8333, 0.2632], ["H", 0.5, 0.3333, 0.2632], ["H", 0.6667, 0.6667, 0.2632], ["H", 0.8333, 0.0, 0.2632], ["H", 0.6667, 0.1667, 0.2632], ["H", 0.8333, 0.5, 0.2632], ["H", 0.0, 0.8333, 0.2632], ["H", 0.0, 0.3333, 0.2632], ["N", 0.8875, 0.8378, 0.9135], ["O", 0.9294, 0.2794, 0.8596], ["O", 0.1937, 0.2472, 0.8821], ["Al", 0.8554, 0.3885, 0.7632], ["Al", 0.2993, 0.1723, 0.8897], ["Al", 0.4918, 0.0087, 0.8828], ["Al", 0.0669, 0.2978, 0.8863], ["O", 0.1477, 0.8409, 0.9644], ["N", 0.2716, 0.8313, 0.7377], ["Si", 0.4705, 0.4631, 0.6879], ["Al", 0.628, 0.7508, 0.7269], ["Al", 0.9544, 0.9382, 0.8298], ["N", 0.5261, 0.6365, 0.6952], ["Al", 0.2966, 0.0152, 0.8338], ["N", 0.1557, 0.3502, 0.6509], ["O", 0.5008, 0.0182, 0.6469], ["O", 0.8069, 0.0511, 0.75], ["Al", 0.1805, 0.3535, 0.7224], ["Al", 0.5042, 0.7228, 0.7808], ["N", 0.0166, 0.1889, 0.7059], ["N", 0.8209, 0.2573, 0.796], ["O", 0.4171, 0.564, 0.8056], ["N", 0.6295, 0.3133, 0.9606], ["N", 0.9291, 0.1729, 0.9136], ["N", 0.0008, 0.0028, 0.6524], ["Al", 0.7421, 0.8103, 0.8856], ["O", 0.0101, 0.8119, 0.7449], ["O", 0.2808, 0.5002, 0.7502], ["O", 0.6101, 0.4773, 0.8108], ["O", 0.52, 0.8114, 0.745], ["O", 0.438, 0.434, 0.8564], ["O", 0.1528, 0.0486, 0.8292], ["Al", 0.229, 0.6343, 0.7448], ["N", 0.6574, 0.3149, 0.6531], ["Al", 0.0165, 0.6657, 0.9474], ["Al", 0.3168, 0.8853, 0.7795], ["N", 0.0111, 0.0264, 0.9624], ["O", 0.1317, 0.4452, 0.811], ["Si", 0.482, 0.3197, 0.9479], ["Si", 0.1762, 0.9279, 0.7372], ["N", 0.2165, 0.8289, 0.8174], ["N", 0.8011, 0.8757, 0.7067], ["Al", 0.0015, 0.3308, 0.9402], ["Al", 0.9545, 0.379, 0.8262], ["O", 0.655, 0.8183, 0.6493], ["Al", 0.751, 0.4863, 0.6757], ["N", 0.674, 0.8171, 0.9584], ["O", 0.3179, 0.71, 0.7849], ["O", 0.1652, 0.3623, 0.9626], ["Al", 0.8235, 0.8347, 0.6686], ["Al", 0.1634, 0.014, 0.9491], ["Al", 0.5357, 0.857, 0.9355], ["O", 0.0273, 0.8015, 0.8603], ["N", 0.8361, 0.6688, 0.6529], ["O", 0.0043, 0.5064, 0.963], ["O", 0.8437, 0.1579, 0.6486], ["Si", 0.5228, 0.151, 0.6682], ["N", 0.4761, 0.4689, 0.961], ["N", 0.0336, 0.53, 0.6513], ["O", 0.3307, 0.1665, 0.9648], ["Al", 0.2436, 0.4138, 0.7858], ["Al", 0.5981, 0.2839, 0.7249], ["O", 0.35, 0.6672, 0.963], ["O", 0.6042, 0.4339, 0.7008], ["Al", 0.0446, 0.8361, 0.8973], ["N", 0.4991, 0.1159, 0.7045], ["O", 0.9612, 0.0523, 0.8003], ["O", 0.441, 0.2857, 0.9138], ["Al", 0.9488, 0.6341, 0.7387], ["O", 0.0381, 0.539, 0.7526], ["Al", 0.7831, 0.1104, 0.8822], ["O", 0.6175, 0.6534, 0.7603], ["Al", 0.8768, 0.9942, 0.9318], ["Al", 0.4798, 0.5723, 0.881], ["Al", 0.4738, 0.9402, 0.7258], ["O", 0.9226, 0.7775, 0.8106], ["O", 0.8125, 0.5329, 0.7647], ["O", 0.4635, 0.1416, 0.8148], ["O", 0.5705, 0.7377, 0.8607], ["O", 0.9968, 0.5684, 0.8266], ["O", 0.1548, 0.8437, 0.6501], ["Al", 0.6486, 0.5166, 0.7736], ["Al", 0.2163, 0.6413, 0.8218], ["O", 0.0872, 0.7017, 0.9117], ["Si", 0.1751, 0.5091, 0.6655], ["O", 0.9139, 0.5967, 0.6998], ["O", 0.4034, 0.8431, 0.9056], ["O", 0.6902, 0.9265, 0.9076], ["O", 0.2509, 0.6344, 0.8594], ["Al", 0.241, 0.6515, 0.8974], ["N", 0.823, 0.9462, 0.855], ["N", 0.3399, 0.6577, 0.6513], ["O", 0.6195, 0.8675, 0.8052], ["O", 0.4844, 0.4644, 0.6506], ["O", 0.5411, 0.3326, 0.7576], ["O", 0.3679, 0.0666, 0.8703], ["O", 0.343, 0.1445, 0.6506], ["O", 0.1855, 0.0081, 0.9113], ["Al", 0.0018, 0.1817, 0.6659], ["O", 0.1787, 0.5109, 0.7018], ["O", 0.1724, 0.9884, 0.7044], ["O", 0.3252, 0.3452, 0.7037], ["N", 0.2449, 0.044, 0.7674], ["O", 0.1044, 0.4555, 0.9105], ["O", 0.7697, 0.3129, 0.7303], ["O", 0.5108, 0.8759, 0.6919], ["Al", 0.7335, 0.7015, 0.9376], ["Si", 0.0315, 0.738, 0.8271], ["Al", 0.1497, 0.1232, 0.7915], ["Al", 0.0135, 0.6775, 0.6667], ["Al", 0.3361, 0.5096, 0.9456], ["Si", 0.8832, 0.0418, 0.7205], ["O", 0.3713, 0.5821, 0.9096], ["Al", 0.6107, 0.1, 0.8073], ["Si", 0.6517, 0.8894, 0.8406], ["O", 0.8461, 0.655, 0.9622], ["O", 0.5057, 0.023, 0.7724], ["Si", 0.4504, 0.4398, 0.8207], ["O", 0.6369, 0.6265, 0.9036], ["O", 0.835, 0.2163, 0.9639], ["N", 0.5335, 0.9961, 0.9605], ["O", 0.0979, 0.2526, 0.7651], ["Al", 0.1735, 0.0126, 0.6675], ["Al", 0.4134, 0.2024, 0.7814], ["N", 0.3224, 0.2992, 0.7992], ["Al", 0.9111, 0.1558, 0.7794], ["Al", 0.658, 0.1696, 0.9436], ["O", 0.6454, 0.1455, 0.9042], ["N", 0.6132, 0.0249, 0.8497], ["Si", 0.4954, 0.7454, 0.6728]]}, "definitions": "The barrier for holes is the channel's valence edge less the insulator's, and that for electrons is the insulator's conduction edge less the channel's. By our own rule, the glass's valence edge passes over one filled level for every 20 anions, which in oxides usually puts it 0.2 to 0.7 eV under the highest, and with nitrogen can put it further. Its conduction edge passes over up to as many empty levels that are spread over fewer than ten atoms.", "run_times": ["r²SCAN and HSE06 on the channel's crystal (8 atoms): 8 s on 16 vCPUs (Intel Xeon).", "melt, quench and vibrations of the glass with PET-MAD, 6 runs (127 atoms): 1,505 to 2,962 s each on 4 vCPUs (AMD EPYC, Intel Xeon).", "r²SCAN relaxation of the glass in the DFT code, 6 runs (127 atoms): 155 to 329 s each on 16 vCPUs (Intel Xeon).", "levels of the glass in the DFT code, once with HSE06 and twice with dielectric-dependent PBE0, 6 runs (127 atoms): 204 to 456 s each on 16 vCPUs (Intel Xeon).", "melt and quench of the insulator on the channel with PET-MAD, 10 runs (298 atoms): 850 to 2,720 s each on 16 vCPUs (AMD EPYC, Intel Xeon).", "r²SCAN relaxation of the stack in the DFT code, 10 runs (394 atoms): 168 to 288 s each on 16 vCPUs (Intel Xeon)."]}